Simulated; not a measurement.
{"formula": "Ba2EuCl7", "space_group": "P2_1/c", "property": "a calculation that gave no result", "of": {"calculation": "magnetocrystalline anisotropy", "settings": {"functional": "r2SCAN", "self-consistent": true}}, "method": {"name": "magnetocrystalline anisotropy, for the crystal as relaxed in r²SCAN+rVV10", "program": "dft"}, "notes": ["The remaining notes are on the crystal's structure and ground state.", "r²SCAN puts Eu's filled 4f levels too high, which narrows the gap of a compound of divalent Eu or closes it, and its volume can be 5% too small. It also binds trivalent Eu too weakly, by about 0.6 eV for each Eu atom beyond its usual error, in our test against measurement.", "Beside the open 4f shell of trivalent Ce, Eu or Yb, the gap in r²SCAN+rVV10 usually opens at the 4f levels, and was 4 to 8 times too narrow in our tests on five oxides.", "r²SCAN+rVV10 can choose the wrong magnetic order, or give one to a crystal that really has none."], "caution": "The crystal's structure or ground state is in some doubt; see the notes after the results.", "structure": {"cell": {"a": 6.76, "b": 15.627, "c": 10.562, "beta": 90.84}, "sites": [["Ba", "4e", 0.2344, 0.062, 0.3254], ["Ba", "4e", 0.2332, 0.7217, 0.4483], ["Eu", "4e", 0.2881, 0.1251, 0.7859], ["Cl", "4e", 0.0102, 0.2419, 0.3059], ["Cl", "4e", 0.0106, 0.1036, 0.584], ["Cl", "4e", 0.2094, 0.5455, 0.2861], ["Cl", "4e", 0.2179, 0.1435, 0.0387], ["Cl", "4e", 0.3473, 0.57, 0.6215], ["Cl", "4e", 0.4936, 0.604, 0.9312], ["Cl", "4e", 0.4942, 0.7265, 0.2025]], "relaxed_in": "r²SCAN+rVV10", "starting_structure": "a measured one from the Crystallography Open Database"}, "ground_state": {"method": "r²SCAN+rVV10", "program": "dft", "energy_above_hull_meV_per_atom": 21, "magnetic_order": "ferromagnetic", "kind_of_order_is_decided_in_this_method": false}, "notes_on_the_results": {"notes": ["The anisotropy is not settled, since the spins' response to spin–orbit coupling comes out unstable. An unstable response may be the method's fault, or the calculated collinear order may be no minimum.", "The remaining notes are on the crystal's structure and ground state.", "Learned potentials relaxed some other structures of this formula and put them higher, and DFT didn't calculate them, so one may still be lower.", "Its Eu has a moment of about 6 μB, which marks it as trivalent, or nearly so. The real trivalent ion has no moment in its ground state, since its orbital moment, which is left out here, cancels its spin. r²SCAN+rVV10 also puts its one empty majority-spin 4f level at or just above the Fermi level, which closes any real gap or makes it far too narrow.", "The magnetic order is undecided, since the lowest states are too close to rank with confidence.", "The gap depends on the order: in r²SCAN+rVV10 and on the same k-points, another state, with opposed spins and no net moment, has a gap that is 0.07 eV wider."]}, "run_times": {"this_calculation": ["r²SCAN single point with force-theorem magnetic anisotropy, stopped by an error, 3 runs (40 atoms, 16 k-points, spin-polarised): 8.9 to 11 min each on 16 vCPUs (AMD EPYC), summing to 29 min."]}}